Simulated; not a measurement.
{"subject": "Segregation of Mg to the coincidence interface of Cu(001) with TiN(001)", "series": ["Guests at the coincidence interface of Cu(001) with TiN(001), in which the guest changes", "Mg at the interfaces of Cu (fcc), in which the other material or the faces that meet changes"], "method": "Plane-wave PAW r²SCAN, at a cutoff of 510 eV, with no spin–orbit coupling, zero-point energy or entropy. The periodic cell has 177 sites and one guest for every 0.83 nm² of the interface, 9.1 Å from its images. Its size is fixed, and its second interface, whose atoms are held, is 15.0 Å away across the Cu. The learned potential PET-MAD proposed forms at the interface from 29 starts. r²SCAN relaxed 7 of those forms, mostly the likeliest to be lowest. The perfect crystal, in a cell of 108 sites, was searched likewise. The starts had the guest both on sites and in holes, and an atom that it replaces goes to the perfect crystal. A guest beside a vacancy wasn't tried, and a large one may lie lower there. Nor was it tried on the sites of the TiN or inside that, where it may lie lower. Relaxations ran to 0.015 eV/Å, looser than the program's default, on 5 k-points with a Gaussian smearing of 0.25 eV. Each energy is a single point on 30 k-points, at a smearing of 0.15 eV, with a search for lower electronic states, extrapolated to no smearing. In those the program solves a few k-points and interpolates to the rest, which isn't its default, and the search's trials take a coarser mesh. The other cells' meshes are about as dense. The other methods are such single points on r²SCAN's lowest structures, scaled to their own volume of Cu: PBEsol (480 eV, lengths × 0.9964) and RPBE (480 eV, lengths × 1.0269). Neighbours are an element's atoms up to 1.25 times as far as its nearest. A segregation energy is a form's energy less that of the guest's lowest form in the perfect crystal, so a negative one means that the interface binds it. Whether the guest would dissolve or precipitate isn't tested.", "known_errors": "In our tests on 6 cases at interfaces, twice the area moved the lowest segregation energy by 0.04 eV on average (8% of the mean size, and at most 0.11 eV), and the change in the work of separation by 0.07 eV on average (8% of the mean size, and at most 0.18 eV). Harder searches on other potentials found a form over 0.05 eV lower, in the bulk or at the interface, in none of 20 random cases, and on the faces in 4 of 20. None of those tests had a compound wire or SiO2. ", "lab_check": "Too few measurements could be compared to pass or fail our segregation energies at interfaces. Against the only one, a loosely measured enthalpy at Al's interface with Al₂O₃, r²SCAN bound the guest too weakly, by 57% of the measured size.", "clean_interface": {"method": "r²SCAN", "surface_cells_of_wire_and_partner": [13, 9], "angle_between_their_shortest_lattice_vectors_deg": 33.7, "wire_strain_percent": 0, "partner_principal_strains_percent": [1.5, 1.5], "wire_thickness_A": 15.0, "partner_thickness_A": 8.6, "wire_atoms_in_a_full_layer": 13, "wire_atoms_added_at_the_interface": 1, "wires_outer_layers": [{"atoms": 14, "spacing_from_the_partners_first_layer_A": 2.32}], "pairs_across_the_interface": {"Cu-N": {"shortest_A": 1.99, "within_2.44_A": {"pairs_per_nm2": 7.2, "mean_A": 2.01}}, "Cu-Ti": {"shortest_A": 2.67, "within_3.5_A": {"pairs_per_nm2": 45.7, "mean_A": 2.96}}}, "work_of_separation_J_m2": 1.44, "parted_face": "The faces keep the interface's own arrangement or number of atoms, so they aren't both perfect.", "work_of_adhesion_against_a_perfect_face_J_m2": 1.32, "work_of_parting_one_layer_within_the_wire_J_m2": 2.85, "found_by": "learned potentials' searches over translations and the number of the wire's atoms, with the lowest forms relaxed in r²SCAN. The orientation and termination were chosen, and the interface was kept sharp."}, "in_the_perfect_crystal": [{"form": "in place of Cu", "r²SCAN": {"site_without_the_guest": {"neighbours": "12 Cu at a mean 2.53 Å", "Voronoi_volume_A3": 11.4}, "guest_to_neighbours_A": {"Cu": [2.58, 2.58, 2.58, 2.58, 2.58, 2.58, 2.58, 2.58, 2.58, 2.58, 2.58, 2.58]}, "guest_Voronoi_volume_A3": 12.2, "largest_move_of_the_host_A": 0.06, "guest_Bader_charge_e": 1.59}}], "at_the_interface": [{"form": "in place of Cu, 2.6 Å from the plane (the roomiest site)", "such_places_per_nm2": 2.41, "r²SCAN": {"site_without_the_guest": {"neighbours": "13 Cu at a mean 2.70 Å", "Voronoi_volume_A3": 13.3}, "guest_to_neighbours_A": {"Cu": [2.56, 2.6, 2.61, 2.66, 2.7, 2.73, 2.74, 2.77, 2.78, 2.8, 2.82, 2.98, 3.01, 3.14]}, "guest_Voronoi_volume_A3": 14.3, "largest_move_of_the_host_A": 0.14, "guest_Bader_charge_e": 1.6, "segregation_energy_eV": -0.71}}, {"form": "in place of Cu, 0.9 Å from the plane", "such_places_per_nm2": 2.41, "r²SCAN": {"site_without_the_guest": {"neighbours": "1 N at a mean 2.05 Å, 9 Cu at a mean 2.69 Å and 4 Ti at a mean 2.98 Å", "Voronoi_volume_A3": 12.8}, "guest_to_neighbours_A": {"N": [2.15], "Cu": [2.55, 2.56, 2.62, 2.64, 2.65, 2.82, 2.82, 2.89, 3.02, 3.14], "Ti": [2.93, 2.98, 3.19, 3.27]}, "guest_Voronoi_volume_A3": 13.8, "largest_move_of_the_host_A": 0.27, "guest_Bader_charge_e": 1.6, "segregation_energy_eV": -0.59}}, {"form": "in place of Cu, 1.3 Å from the plane", "such_places_per_nm2": 2.41, "r²SCAN": {"site_without_the_guest": {"neighbours": "8 Cu at a mean 2.52 Å, 1 N at a mean 2.57 Å and 3 Ti at a mean 3.12 Å", "Voronoi_volume_A3": 12.7}, "guest_off_that_site_A": 0.4, "guest_to_neighbours_A": {"N": [2.22], "Cu": [2.5, 2.55, 2.59, 2.7, 2.72, 2.78, 2.79, 2.84], "Ti": [2.84, 3.04, 3.25, 3.5]}, "guest_Voronoi_volume_A3": 14.0, "largest_move_of_the_host_A": 0.36, "guest_Bader_charge_e": 1.59, "segregation_energy_eV": -0.49}}, {"form": "in place of Cu, 3.0 Å from the plane", "such_places_per_nm2": 2.41, "r²SCAN": {"site_without_the_guest": {"neighbours": "12 Cu at a mean 2.56 Å", "Voronoi_volume_A3": 12.0}, "guest_off_that_site_A": 0.58, "guest_to_neighbours_A": {"Cu": [2.57, 2.6, 2.63, 2.63, 2.67, 2.71, 2.73, 2.75, 2.81, 2.85, 2.88, 2.97, 3.04, 3.19]}, "guest_Voronoi_volume_A3": 14.3, "largest_move_of_the_host_A": 1.09, "guest_Bader_charge_e": 1.6, "segregation_energy_eV": -0.48}}, {"form": "in place of Cu, 0.8 Å from the plane", "such_places_per_nm2": 2.41, "r²SCAN": {"site_without_the_guest": {"neighbours": "1 N at a mean 2.00 Å and 7 Cu at a mean 2.61 Å", "Voronoi_volume_A3": 12.7}, "guest_to_neighbours_A": {"N": [2.12], "Cu": [2.51, 2.51, 2.58, 2.58, 2.61, 2.83, 2.92, 2.95]}, "guest_Voronoi_volume_A3": 13.8, "largest_move_of_the_host_A": 0.17, "guest_Bader_charge_e": 1.6, "segregation_energy_eV": -0.44}}, {"form": "in place of Cu, 2.6 Å from the plane", "such_places_per_nm2": 2.41, "r²SCAN": {"site_without_the_guest": {"neighbours": "11 Cu at a mean 2.50 Å", "Voronoi_volume_A3": 11.5}, "guest_off_that_site_A": 0.8, "guest_to_neighbours_A": {"Cu": [2.5, 2.57, 2.61, 2.62, 2.69, 2.75, 2.75, 2.77, 2.79, 2.81, 2.92, 3.01, 3.11]}, "guest_Voronoi_volume_A3": 14.4, "largest_move_of_the_host_A": 1.31, "guest_Bader_charge_e": 1.6, "segregation_energy_eV": -0.44}}, {"form": "in place of Cu, 3.1 Å from the plane (the tightest site)", "such_places_per_nm2": 2.41, "r²SCAN": {"site_without_the_guest": {"neighbours": "11 Cu at a mean 2.51 Å", "Voronoi_volume_A3": 11.5}, "guest_to_neighbours_A": {"Cu": [2.44, 2.58, 2.59, 2.59, 2.61, 2.61, 2.62, 2.63, 2.63, 2.67, 2.8]}, "guest_Voronoi_volume_A3": 13.1, "largest_move_of_the_host_A": 0.39, "guest_Bader_charge_e": 1.58, "segregation_energy_eV": -0.17}}], "lowest_form": {"segregation_energy_eV": {"r²SCAN": -0.71, "PBEsol": -0.72, "RPBE": -0.64}, "agreement": "The methods agree on the sign. In r²SCAN, PBEsol and RPBE the interface binds the guest. They span 0.08 eV, or 11% of the largest."}, "cohesion": {"method": "The cell is parted between its two materials by 13 Å of vacuum, with a dipole correction, and relaxed. The change in the work of separation is the guest's energy on the faces less that in its lowest form at the interface (Rice and Wang's measure), so a positive one strengthens it and a negative one embrittles it. This is ideal brittle parting, with no plasticity, and it matters only as far as the guest gathers there. r²SCAN relaxed 5 of the potential's forms on the faces. The two materials stay joined at the cell's second interface.", "lab_check": "This sort missed its lab check, of the sign of a guest's effect on adhesion. With the guest in the lowest form that counted on either face, r²SCAN (in some cases r²SCAN+rVV10) had the right sign in 12 of 13 cases where it lowers a measured adhesion, and in 6 of 11 where it raises one (3 of 11 before we found values on oxides' faces unsound, and stopped counting them). With the guest kept on the wire's face those were 9 of 13 and 9 of 11. Most of the measurements are loose, and a bare face can be far more reactive than a real one.", "with_the_guest_on_the_face_of_the_wire": {"form": "in place of Cu, 0.3 Å beyond the outermost plane of the face of Cu", "r²SCAN": {"site_without_the_guest": {"neighbours": "4 Cu at a mean 2.39 Å"}, "guest_off_that_site_A": 0.32, "guest_to_neighbours_A": {"Cu": [2.6, 2.6, 2.6, 2.6]}, "largest_move_of_the_host_A": 0.04, "guest_Bader_charge_e": 1.12, "change_in_work_function_eV": -0.55, "segregation_energy_eV": -0.85}, "change_in_work_of_separation_eV_per_guest": {"r²SCAN": -0.14, "PBEsol": -0.23, "RPBE": 0.23}, "at_this_coverage": {"r²SCAN": {"J_m2": -0.03, "percent_of_the_clean_work": -1.9}}, "agreement": "The methods disagree on the sign. In r²SCAN and PBEsol it lowers the work of separation of the interface. In RPBE it raises the work of separation of the interface. They span 0.46 eV, or 200% of the largest."}, "with_the_guest_on_the_face_of_the_other_material": {"form": "added, 2.2 Å beyond the outermost plane of the face of TiN", "r²SCAN": {"guest_to_neighbours_A": {"N": [2.15]}, "largest_move_of_the_host_A": 0.07, "guest_Bader_charge_e": 0.4, "change_in_work_function_eV": 0.83, "segregation_energy_eV": 1.08}, "change_in_work_of_separation_eV_per_guest": {"r²SCAN": 1.79, "PBEsol": 1.78, "RPBE": 1.84}, "at_this_coverage": {"r²SCAN": {"J_m2": 0.35, "percent_of_the_clean_work": 24.0}}, "agreement": "The methods agree on the sign. In r²SCAN, PBEsol and RPBE it raises the work of this parting, which isn't the easiest. They span 0.06 eV, or 3% of the largest."}}, "structure": {"about": "The lowest form at the interface, relaxed in r²SCAN, in Å, from the guest outwards. The interface is normal to z.", "cell": [[-7.585, 5.057, 0.0], [-5.057, -7.585, 0.0], [3.792, -2.528, 23.66]], "atoms": "Mg 0.00 0.00 0.00; Cu -0.01 -2.51 -0.50; Cu -1.32 1.67 1.49; Cu 2.54 0.35 -0.49; Cu -2.61 0.27 -0.41; Cu 1.21 2.09 1.20; Cu 1.24 -1.06 -2.19; Cu 0.36 -1.96 1.89; Cu -1.29 -1.05 -2.21; Cu 2.04 -0.10 1.88; Cu -0.06 2.71 -0.70; Cu -2.00 -0.80 1.81; Cu 1.23 1.44 -2.30; Cu -1.35 1.44 -2.27; Cu 2.38 -2.04 0.05; Cu -2.57 -2.21 -0.35; Ti -0.09 -0.11 3.81; Cu -2.61 2.74 -0.40; Cu 2.50 2.86 -0.60; Cu -1.31 -3.62 1.24; Cu -0.05 0.21 -4.05; Cu -0.87 3.97 1.08; Cu 3.72 1.54 1.25; N -0.52 1.92 3.78; Cu -3.86 1.43 1.39; N 2.02 0.24 3.84; Cu 1.20 -3.53 -2.36; N -2.18 -0.62 3.81; Cu -1.31 -3.55 -2.32; Cu 3.72 -1.03 -2.20; Cu 1.26 -4.09 1.21; N 0.35 -2.30 3.84; Cu -3.78 -0.99 -2.31; Cu -4.32 -0.90 1.08; Cu 3.75 1.47 -2.32; Cu -0.05 -2.27 -4.09; Cu -3.82 1.57 -2.30; Ti 1.67 2.35 3.79; Cu 2.47 0.21 -4.07; Cu -1.38 4.01 -2.31; Cu -2.56 0.24 -4.09; Cu 1.24 4.06 -2.33; Cu 4.37 -1.19 1.78; Ti -2.62 1.50 3.82; Cu -0.06 2.74 -4.05; Ti 2.47 -1.94 3.82; Cu -0.06 -4.96 -0.57; Ti -1.74 -2.74 3.84; Cu 1.40 4.49 1.82; Cu 5.06 0.17 -0.37; Cu -5.12 0.37 -0.71; Cu 2.48 -2.27 -4.07; Cu -2.56 -2.28 -4.09; Cu -0.03 5.31 -0.67; Cu 2.47 2.75 -4.09; Ti -0.92 3.99 3.77; Cu -2.60 2.76 -4.09; Ti 4.12 0.69 3.84; Ti -4.30 -0.99 3.77; N -0.08 -0.18 5.85; Ti 0.72 -4.40 3.80; N 1.20 4.45 3.80; N 3.72 2.77 3.84; Cu 1.21 -1.03 -5.87; Cu -1.31 -1.03 -5.87; N 4.55 -1.44 3.80; Cu 1.20 1.48 -5.85; Cu -1.31 1.50 -5.86; N 2.89 -3.97 3.79; Ti -0.49 1.93 5.89; Ti 2.03 0.23 5.89; Ti -2.18 -0.61 5.88; Ti 0.35 -2.28 5.89; Cu -0.06 -4.82 -4.10; Cu 6.06 1.10 1.82; N 1.61 2.35 5.86; Cu -5.09 0.24 -4.07; N -2.60 1.50 5.85; N 2.46 -1.87 5.85; Cu -0.05 5.29 -4.08; N -1.76 -2.71 5.88; Cu -6.38 -1.05 -2.34; Cu 1.22 -3.55 -5.86; Cu -1.32 -3.56 -5.86; Cu -3.85 -1.02 -5.85; Cu 3.73 1.49 -5.86; N -0.92 4.03 5.83; Cu -2.60 5.27 -4.09; Cu -3.85 1.49 -5.87; Cu 1.21 4.02 -5.85; Cu -1.32 4.02 -5.85; N 4.14 0.66 5.88; N -4.29 -1.03 5.84; N 0.77 -4.40 5.87; N 6.24 1.09 3.81; Ti 1.18 4.45 5.88; Ti 3.72 2.76 5.94; Ti 4.56 -1.44 5.88; Cu -0.06 0.23 -7.65; Ti 2.86 -3.99 5.90; Ti -0.08 -0.18 7.98; Cu -0.06 -2.30 -7.65; Cu 2.46 0.24 -7.66; Cu -2.58 0.24 -7.65; Cu -3.86 4.02 -5.87; Cu -0.05 2.77 -7.63; N -0.49 1.92 8.00; N 2.04 0.24 8.01; N -2.18 -0.61 8.00; N 0.35 -2.29 8.01; Cu -2.60 -2.29 -7.63; Cu 2.47 2.75 -7.64; Ti 1.62 2.35 8.01; Ti -2.60 1.50 7.97; Cu -2.60 2.76 -7.65; Ti 2.46 -1.88 7.98; Ti -1.76 -2.72 8.00; Ti 6.25 1.07 5.89; Cu -6.38 -1.03 -5.85; Ti -0.91 4.02 7.97; Cu -0.06 -4.81 -7.64; Ti 4.14 0.66 8.00; Ti -4.29 -1.02 7.98; Ti 0.76 -4.40 8.00; Cu -5.13 0.23 -7.63; N 1.19 4.45 8.00; Cu -0.06 5.29 -7.64; N 3.72 2.76 8.05; N 4.57 -1.45 8.00; N 2.87 -3.98 8.01; Cu 1.20 -1.03 -9.43; Cu -1.35 -1.06 -9.45; Cu -5.12 2.77 -7.65; Cu -1.29 1.52 -9.42; Cu -2.58 5.28 -7.63; Cu 1.17 1.51 -9.45; N -0.07 -0.18 10.05; Cu -1.35 -3.53 -9.41; N 6.25 1.08 8.01; Cu -3.86 -1.01 -9.42; Ti -0.50 1.88 10.05; Cu 3.75 1.47 -9.41; Ti 2.03 0.19 10.05; Cu -3.89 1.48 -9.42; Ti 0.35 -2.25 10.05; Ti -2.22 -0.60 10.05; Cu 1.22 4.03 -9.42; Cu -1.33 4.00 -9.42; N 2.46 -1.88 10.05; N 1.59 2.36 10.13; N -1.74 -2.69 10.13; N 4.12 0.63 10.13; Cu -3.84 4.05 -9.45; Ti 1.15 4.46 10.04; N 0.79 -4.42 10.13; Ti 3.72 2.76 10.08; Ti 4.61 -1.46 10.05; Ti 2.88 -3.94 10.05; Cu -0.09 0.24 -11.17; Cu -2.61 0.27 -11.09; Cu -0.08 -2.32 -11.17; Cu 2.46 0.26 -11.17; Cu -6.41 -1.03 -9.42; Cu -6.36 1.48 -9.45; Cu 2.50 2.78 -11.09; Cu -2.58 2.73 -11.09; N 4.99 -3.56 10.01; Cu 0.02 2.85 -11.43; Ti 6.29 1.07 10.04; Cu -2.68 -2.21 -11.43; N 6.66 -1.03 10.05; Cu -0.07 5.29 -10.99; N 3.31 -6.09 10.05; Cu -5.22 0.15 -11.43; Cu -5.10 2.76 -11.17; Cu -2.52 5.21 -11.43; Cu -7.69 0.22 -11.09"}, "run_times": ["relaxations with the learned potential PET-MAD, which propose the guest's sites, 3 runs (108 to 177 atoms): 106 to 333 s each on 16 vCPUs (AMD EPYC, Intel Xeon).", "r²SCAN relaxation, 4 runs (108 to 109 atoms): 95 to 554 s each on 8 vCPUs (AMD EPYC, Intel Xeon).", "r²SCAN single point, with a search for lower electronic states, in the DFT code, 2 runs (108 to 177 atoms): 36 to 73 s each on one H200.", "r²SCAN single point, with a search for lower electronic states, in the DFT code, 2 runs (108 to 177 atoms): 745 to 1,613 s each on 16 vCPUs (AMD EPYC).", "PBEsol stresses of the perfect crystal, for its lattice, in the DFT code (1 atoms): 4 s on 16 vCPUs (AMD EPYC).", "PBEsol single point, with a search for lower electronic states, in the DFT code, 2 runs (108 to 177 atoms): 350 to 978 s each on 16 vCPUs (Intel Xeon).", "PBEsol single point, with a search for lower electronic states, in the DFT code, 3 runs (108 to 177 atoms): 22 to 48 s each on one H200.", "RPBE stresses of the perfect crystal, for its lattice, in the DFT code (1 atoms): 5 s on 16 vCPUs (AMD EPYC).", "RPBE single point, with a search for lower electronic states, in the DFT code, 2 runs (108 to 177 atoms): 466 to 842 s each on 16 vCPUs (AMD EPYC, Intel Xeon).", "RPBE single point, with a search for lower electronic states, in the DFT code, 4 runs (108 to 178 atoms): 30 to 51 s each on one H100.", "r²SCAN relaxation, 17 runs (177 to 178 atoms): 295 to 1,060 s each on 16 vCPUs (AMD EPYC, AMD EPYC 9755, Intel Xeon, Intel Xeon 6975P-C).", "r²SCAN single point, with a search for lower electronic states, in the DFT code, 7 runs (177 atoms): 91 to 93 s each on one H100.", "RPBE single point, with a search for lower electronic states, in the DFT code, 2 runs (177 atoms): 39 to 46 s each on one H200.", "r²SCAN relaxation (177 atoms): 19 s on one H200.", "r²SCAN single point, with a search for lower electronic states, in the DFT code, 4 runs (177 to 178 atoms): 1,051 to 1,462 s each on 32 vCPUs (AMD EPYC, Intel Xeon).", "PBEsol single point, with a search for lower electronic states, in the DFT code, 3 runs (177 to 178 atoms): 47 to 51 s each on one H100."]}